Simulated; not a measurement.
{"formula": "LaAu2GaAl", "space_group": "P4/nmm", "property": "optical response and colour of a metal", "method": {"name": "r²SCAN", "program": "dft", "known_error": "In our tests on 21 metals, its reflectance near 633 nm missed the measured one by 4 percentage points in the median, but by 19 to 28 in copper, TiN and AuAl₂, and in an earlier test by 38 in VN."}, "notes": ["The spectrum is that of independent particles, without local fields or spin–orbit coupling. The free electrons' damping isn't calculated, but taken as 0.1 eV. The transitions between bands are smeared by 0.1 eV, and their lifetimes, which would smooth peaks and dips, are left out.", "A reflectance is a flat surface's at normal incidence, and the colour is that of its mirror reflection in daylight. They and ε are means over polarisations. The film is free-standing and has that mean ε, and the sunlight is AM1.5G. The sphere is far smaller than the wavelength, and a value for a range is a mean over photon energy.", "r²SCAN puts the filled d bands of Au too high, so any transitions from them begin too low, in a true metal by some tenths of an eV. r²SCAN misplaces the f levels of La, so the transitions from or to them are unreliable.", "The lowest plasmon is taken as the first energy at which ε₁ rises through zero with an ε₂ under 2, or under 5 if that zero is sharp. The strongest peak of energy loss can lie far higher. Over 8 eV ε₁ often grazes zero, so the plasmon can be many eV wide, and another zero could have counted. Its energy hasn't been tested against measurement."], "values": {"unscreened_plasma_energy_of_free_electrons_eV": 4.88, "least_unscreened_plasma_energy_over_polarisations_eV": 3.24, "polarisation_of_plasmon_and_onset": "across c", "lowest_plasmon_eV": 11.86, "interband_onset_eV": null, "reflectance_percent": {"450 nm": 49, "550 nm": 57, "633 nm": 59, "650 nm": 60}, "permittivity_at_633_nm": {"ε1": -6.3, "ε2": 16}, "interband_ε2": {"0.5 eV": 58, "0.75 eV": 37, "1 eV": 37, "1.25 eV": 27, "1.5 eV": 21, "2 eV": 16, "3 eV": 7.7, "5 eV": 7.4}, "plasmonic_quality_−ε1/ε2_at_633_nm": 0.39, "colour_CIELAB": {"L*": 80, "a*": -3, "b*": 8, "C*": 9}, "sunlight_absorbed_by_an_opaque_piece_percent": 37, "daylight_through_a_10_nm_film_percent": 30, "width_of_hyperbolic_range_eV": 0.0, "absorption_of_a_small_sphere_in_water_um2_per_um3": {"400 to 700 nm": 24, "700 to 1350 nm": 5.2}, "mean_interband_ε2_from_800_to_2500_nm": 34}, "structure": {"origin_choice": 2, "cell": {"a": 4.479, "c": 10.379}, "sites": [["La", "2c", 0.25, 0.25, 0.2552], ["Au", "2a", 0.75, 0.25, 0], ["Au", "2c", 0.25, 0.25, 0.6321], ["Ga", "2b", 0.75, 0.25, 0.5], ["Al", "2c", 0.25, 0.25, 0.8744]], "relaxed_in": "r²SCAN", "starting_structure": "a calculated one from the Open Quantum Materials Database"}, "ground_state": {"method": "r²SCAN", "program": "dft", "energy_above_hull_meV_per_atom": 10, "magnetic_order": "none"}, "notes_on_the_results": {"notes": ["The free electrons' plasma energy is 4.88 eV (5.5 across c and 3.2 along c). The plasmon is given for light polarised across c, where the crystal conducts best. That polarisation's ε₁ first rises through zero at 3.16 eV, but with an ε₂ of 7.2 that is too damped to count as a plasmon. The lowest zero that is sharp, or has little loss, is the plasmon at 11.86 eV.", "Up to 8 eV, the mean ε₂ of the transitions between bands has a local peak of 10 at 3.7 eV. For light polarised across c, the ε₂ of the transitions between bands is already over 1 at 0.3 eV, the lowest energy that is looked at, so no onset is given. A clear window, in which it stays under 1 just above the plasmon, is looked for only where the plasmon lies under 5 eV.", "At 633 nm, depending on the polarisation, it reflects 62% across c and 54% along c, a contrast of 8 points.", "Between 0.5 and 5 eV, a small sphere of it in water absorbs with its most prominent peak at 2.88 eV, where its cross-section for each volume is 37 μm² per μm³ and ε is −3.1 + 7.1i for the polarisation that absorbs most. By 5 eV that cross-section has risen further, to 74. The sphere's plasmon needs ε₁ near −3.5 and a small ε₂.", "From 4.43 eV to 5.01 eV, ε₁ is negative for one polarisation and positive for another, and that is the widest of several such stretches. But to count as hyperbolic it has to be larger in size than ε₂ in both, and no such range is 0.05 eV wide. Within that stretch it comes nearest at 4.64 eV, where ε is −2.8 + 7.7i across c and 0.93 + 8.5i along c.", "The remaining notes are on the crystal's structure and ground state.", "The crystal lies 10 meV per atom above another structure of this formula, one from OQMD in space group P4/nmm too but with its atoms arranged differently."]}, "run_times": {"this_property": ["r²SCAN single point with independent-particle optics (10 atoms, 294 k-points, 147-point k-mesh for the optics, 152 bands, k·p interpolation between the k-points): 81 s on 4 vCPUs (AMD EPYC)."]}}